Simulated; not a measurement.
{"formula": "CeFe4P12", "space_group": "Im-3", "property": "the thermal expansion, the Grüneisen parameter, and the volume and bulk modulus when warm", "method": {"name": "quasi-harmonic phonons, starting from the crystal as relaxed in r²SCAN", "program": "The DFT code; the learned potential PET-OMat", "settings": {"functional": "r2SCAN", "axes": false}, "run_in": "r²SCAN", "by_quantity": ["bulk modulus: r²SCAN, Reuss's bound at 300 K", "Grüneisen parameter, linear thermal expansion: r²SCAN, quasi-harmonic to first order, at 300 K", "heat capacity: r²SCAN, quasi-harmonic to first order, at constant pressure, with the electrons' part, if any, at 300 K", "mean linear thermal expansion: r²SCAN, quasi-harmonic to first order"], "in_general": "Phonons at a few wavevectors are calculated with the crystal pulled and pushed, after relaxing it in the chosen functional. Grüneisen's relation gives the expansion, at the volume of 0 K. Further anharmonicity and magnetic disorder are left out. For 50 simple crystals at 300 K, PBEsol and r²SCAN were typically 5–10% off measurement, and one time in ten a quarter off (Adachi, 2009; Corruccini and Gniewek, 1961; others). The DFT code gives the forces and stresses. Our own scripts take the compliance and the phonons by finite differences, and sum over the modes. Learned potentials, on structures that they relaxed, usually guide the choice of wavevectors and swelling.", "caveats": ["Learned potentials only chose its wavevectors and screened its stability.", "This first-order formula was chosen here over the full quasi-harmonic one because it matched measured expansions better, and this crystal may have been among those compared."]}, "values": {"mean_linear_thermal_expansion_at_300_K_by_r²SCAN_in_10⁻⁶/K": 6.9, "mean_linear_thermal_expansion_from_300_to_1000_K_by_r²SCAN_in_10⁻⁶/K": 8.0, "mean_Grüneisen_parameter_at_300_K_by_r²SCAN": 1.38, "thermal_pressure_coefficient_at_300_K_by_r²SCAN_in_MPa/K": 3.42, "Reuss_bulk_modulus_at_300_K_by_r²SCAN_in_GPa": "162.8 (and 168.7 at 0 K without vibrations)", "heat_capacity_at_constant_pressure_at_300_K_by_r²SCAN_in_J/(K·mol_of_atoms)": 20.7, "volume_at_300_K_with_vibrations_by_r²SCAN_in_Å³_per_atom": "13.88 (and 13.75 without them)", "mean_linear_thermal_expansion_at_300_K_in_the_full_quasi-harmonic_approximation_by_r²SCAN_in_10⁻⁶/K": 7.1, "share_of_the_positive_part_of_the_expansion_at_300_K_that_modes_with_a_negative_Grüneisen_parameter_cancel_by_r²SCAN_in_%": 0}, "structure": {"cell": {"a": 7.761}, "sites": [["Ce", "2a", 0, 0, 0], ["Fe", "8c", 0.25, 0.25, 0.25], ["P", "24g", 0, 0.151, 0.3513]], "relaxed_in": "r²SCAN", "starting_structure": "a calculated one from the Materials Project"}, "notes_on_the_results": {"notes": ["Thermal expansion, quasi-harmonic to first order, in the DFT code with r²SCAN. The phonons are frozen waves at one special wavevector, in a supercell of 34 atoms, with the crystal pulled and pushed by up to 0.8%. The wavevectors were chosen by the learned potential PET-OMat, which gives 6.3 × 10⁻⁶/K for the mean coefficient, on a structure that the potential relaxed and DFT didn't. In our tests such a set typically missed a denser one's mean coefficient by 1%, and one time in ten by 4%.", "At 300 K the mean linear coefficient is 6.9 × 10⁻⁶/K. The mean coefficient is 2.2 at 100 K, 5.5 at 200 K, 7.5 at 400 K, 7.9 at 500 K, 8.2 at 700 K, 8.3 at 1000 K and 8.4 at 1300 K, and averages 8.0 from 300 to 1000 K. The modes and the stiffness are kept as at 0 K, so a real crystal's coefficient usually rises further when hot.", "At 300 K the coefficient is the mean Grüneisen parameter, 1.38, times the heat capacity, 2.47 J/(K cm³), over three times the bulk modulus, 164.9 GPa by Reuss's bound, all at the volume that zero-point motion gives at 0 K. The first two multiply to the thermal pressure coefficient, by which the pressure rises at fixed volume: 3.42 MPa/K. The full quasi-harmonic approximation, which lets the crystal soften as it swells and here, as a simplification, takes each frequency as a straight line in the strain, gives 7.1 × 10⁻⁶/K, and in insulators tends to overshoot.", "The lowest third of the modes, at 202 cm⁻¹ on average and with 58% of their kinetic energy on P, have a Grüneisen parameter of 1.13, and add 2.1 × 10⁻⁶/K to the mean coefficient. For the middle third (336 cm⁻¹, 75% on P) those are 1.38 and 2.3, and for the highest (399 cm⁻¹, 78% on P) 1.70 and 2.5. In our test, a finer set of wavevectors typically moved such a parameter by under 0.1, but by up to 0.4, and a frequency by up to 6%. No mode at these wavevectors has a negative Grüneisen parameter.", "Zero-point motion changes the static crystal's volume by +0.59%, and warming to 300 K by a further +0.33%, which makes 13.88 Å³ per atom. That takes the bulk modulus from the static crystal's 168.7 GPa to 162.8. The heat capacity at 300 K is 20.6 J/(K·mol of atoms) at constant volume, and 20.7 at constant pressure.", "The calculated modes' frequencies follow, in cm⁻¹ at the volume of 0 K, with each one's Grüneisen parameter under an even pressure in brackets. At H: 3 × 97 (2.21), 3 × 176 (0.71), 3 × 198 (0.55), 3 × 232 (1.03), 3 × 251 (1.39), 3 × 281 (0.70), 295 (1.62), 2 × 307 (1.81), 3 × 320 (0.63), 3 × 348 (1.55), 2 × 355 (1.67), 3 × 359 (1.48), 3 × 367 (1.66), 2 × 373 (1.21), 3 × 378 (1.89), 3 × 397 (1.94), 399 (2.03), 3 × 403 (1.77), 415 (1.23), 2 × 435 (1.78), 453 (1.14).", "In DFT the crystal is stable at the wavevectors that were calculated, near the volume that zero-point motion gives it, and hasn't been tested elsewhere. It is stable throughout the zone in the learned potential PET-OMat, on a structure that the potential relaxed and DFT didn't. Left out are defects, melting and other changes of phase, and any anharmonicity beyond the modes' shift with strain."], "on_the_method": {"caveats": ["The wavevectors were chosen by the learned potential PET-OMat, which gives 6.3 × 10⁻⁶/K for the mean coefficient, on a structure that the potential relaxed and DFT didn't. In our tests such a set typically missed a denser one's mean coefficient by 1%, and one time in ten by 4%.", "For the middle third (336 cm⁻¹, 75% on P) those are 1.38 and 2.3, and for the highest (399 cm⁻¹, 78% on P) 1.70 and 2.5. In our test, a finer set of wavevectors typically moved such a parameter by under 0.1, but by up to 0.4, and a frequency by up to 6%."]}}, "run_times": {"this_calculation": ["The learned potential PET-OMat, relaxation, and quasi-harmonic phonons in supercells (17-atom unit cell): 63 s on 4 vCPUs (Intel Xeon).", "r²SCAN single point, 10 runs (17 atoms, 6×6×6 k-mesh): 31 to 47 s each on 4 vCPUs (Intel Xeon), summing to 6.1 min.", "r²SCAN single point, 6 runs (34 atoms, 108 k-points): 96 s to 3.3 min each on 16 vCPUs, summing to 12 min.", "Together these used 3.6 vCPU-hours."]}}